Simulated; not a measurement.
{"formula": "CdGaPS", "space_group": "R3m", "property": "orbital make-up of the electronic states", "method": {"name": "r²SCAN, with Löwdin's projections of the states", "program": "our DFT code", "known_error": "In our tests on 61 crystals, our DFT code and VASP agreed within 0.05 eV on a centre and 1 point on a share nine times in ten, but another choice of orbitals often changes a share by 10 to 60% of itself, and typically moves a centre by 0.1 eV, or by 0.3 for an early metal's d and 0.7 for a metal's p."}, "notes": ["Our DFT code projects the states on free atoms' orbitals, made orthogonal by Löwdin's method, and our own script averages over energy, so counts and shares are approximate.", "A shell's centre is the mean energy of the middle 80% of its filled states, over all its element's atoms, and its marks are the means around their 10% and 90% points. Its count includes its share of the bonds, so a formally empty shell has one too.", "In our tests against measurement (in arXiv:1505.05245 and arXiv:2007.11150), r²SCAN put the d states of Zn and Cd 1.6 to 3.2 eV too high.", "Energies are from the valence-band top, and states are counted down to −17 eV. A shell may have gaps between its marks, so its centre is a mean and needn't be a level. Weight in a distant band can pull a mark far out, and the centre too.", "The shares of the highest filled and the lowest empty state are means over any states that are degenerate with them. Those within 0.3 eV can differ, since a flatter band nearby can outweigh that state.", "The remaining notes are on the crystal's structure and ground state.", "The gap in r²SCAN is typically 20 to 30% too narrow, by our tests."], "caution": "Some of these results are doubtful; see the notes after them.", "values": {"filled_shells": {"Cd 4d": {"electrons_per_atom": 10.0, "centre_eV": -8.07, "lower_mark_eV": -8.4, "upper_mark_eV": -7.5}, "Ga 4s": {"electrons_per_atom": 1.0, "centre_eV": -6.99, "lower_mark_eV": -11.9, "upper_mark_eV": -3.5}, "Ga 4p": {"electrons_per_atom": 1.8, "centre_eV": null, "lower_mark_eV": null, "upper_mark_eV": -1.4}, "P 3p": {"electrons_per_atom": 3.9, "centre_eV": -2.38, "lower_mark_eV": -5.9, "upper_mark_eV": -0.8}, "S 3p": {"electrons_per_atom": 5.1, "centre_eV": -2.68, "lower_mark_eV": -5.9, "upper_mark_eV": -1.0}}, "shares_within_0.3_eV_of_the_valence_band_top_percent": {"P 3p": 55, "S 3p": 32, "Ga 4p": 8, "Cd 4d": 3, "the rest": 2}, "shares_within_0.3_eV_of_the_conduction_band_bottom_percent": {"Ga 4s": 27, "P 3p": 5, "S 3p": 3, "Ga 4p": 1, "the rest": 64}, "shares_of_the_highest_filled_state_percent": {"P 3p": 58, "S 3p": 30, "Ga 4p": 8, "Cd 4d": 3, "the rest": 2}, "shares_of_the_lowest_empty_state_percent": {"Ga 4s": 30, "the rest": 69}}, "structure": {"cell": {"a": 3.949, "c": 19.997}, "sites": [["Cd", "3a", 0, 0, 0], ["Ga", "3a", 0, 0, 0.4949], ["P", "3a", 0, 0, 0.1261], ["S", "3a", 0, 0, 0.6112]], "relaxed_in": "r²SCAN", "starting_structure": "a calculated one, made by putting other elements into a structure from the Materials Project or the Crystallography Open Database and relaxing it with the learned potential PET-OMat"}, "ground_state": {"method": "r²SCAN", "program": "our DFT code", "energy_above_hull_meV_per_atom": 39, "magnetic_order": "none"}, "notes_on_the_results": {"notes": ["Part of Ga 4p lies far down, among the s bands, which pull its lower mark down to −11.5 eV, and can pull its centre too, which comes out at −4.90 eV, so neither is given as a value.", "The rest of the states lies in shells that aren't named, such as most elements' outer s, or in no orbital, as between the atoms. At the conduction-band bottom it is so large that the named shells are a poor description. Most metals' empty p shells aren't projected on, so their neighbours' counts and shares take in part of that weight."]}, "run_times": {"this_property": ["Our DFT code, r²SCAN single point with density of states (4 atoms, 8×8×8 k-mesh, 17×17×17 k-mesh for the density of states): 40 s on 4 vCPUs (AMD EPYC)."]}}